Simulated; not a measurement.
{"property": "adsorption energy beyond DFT", "adsorbate": "EtOH", "adsorbate_name": "ethanol", "adsorbate_formula": "C2H6O", "surface": "TiN(111), with a full layer of O in the places of the next N, and H on one O in three", "series": ["Adsorption of water and the alcohols, ROH, on TiN(111), with a full layer of O in the places of the next N, and H on one O in three, changing the group R", "Adsorption of ethyl compounds, EtX, on TiN(111), with a full layer of O in the places of the next N, and H on one O in three, changing the head group X", "Adsorption of EtOH on the metals, nitrides and oxides that meet in selective deposition, changing the surface", "Adsorption of EtOH on TiN(111), changing how the surface is ended"], "definition": "The energy of the slab with one adsorbate, less those of the relaxed clean slab and the free adsorbate, so that a negative one means binding. It has no zero-point, thermal or spin–orbit term.", "slab": "The slab was cut from the bulk crystal, with 7 atomic layers, of which 4 are Ti. The lowest 3 are held at the bulk's places. A held layer of O covers its back. Its cell has 48 Ti, 36 N, 24 O and 4 H, and one adsorbate on one side, which is 1.08 per nm².", "structures": "A value beyond DFT is from single points on r²SCAN+rVV10's lattice and structures, and not at its own minimum. The structure with the adsorbate is the lowest found in which it stays whole, from poses that learned potentials proposed. No atom of it is within bonding distance of the surface. It donates 1 hydrogen bond and accepts 1 hydrogen bond.", "methods": {"RPA": "Exact exchange and the RPA's correlation on PBEsol's orbitals, with PAW, cutoffs of 570 eV for the orbitals and 200 eV for the response, and the DFT code's own corrections for that cutoff and for the mesh. It takes the whole slab, without spin, in a cell 26 Å high, with a shifted 2×2 mesh, and the free adsorbate in a box. The slab has Fermi–Dirac smearing of 0.1 eV.", "the functionals": "Plane-wave PAW DFT, with a dipole correction and Gaussian smearing of 0.2 eV, extrapolated to none. r²SCAN+rVV10 relaxed the slabs at a cutoff of 570 eV with a shifted 2×2 mesh, and their energies are single points with a shifted 3×3 mesh. rev-vdW-DF2 and vdW-DF2 each relaxed the lowest structure and its references again, with no search of its own (so a looser form may be lower in it) and with the slab scaled to its own lattice, at 510 eV (570 for vdW-DF2). The free adsorbate is in a box, at Γ with 0.01 eV of smearing, relaxed from a conformer that the learned potential OrbMol chose. The DFT code's cutoffs are the middle of a smooth edge, and its single points have its search for lower electronic states. The slab's runs have no spin."}, "known_errors": {"beyond DFT": "This sort of face and adsorbate is unchecked against measurements. In tests of convergence alone, a finer mesh or a higher response cutoff moved the RPA by 0.01 eV (1%) on average.", "the functionals": "This sort of face wasn't checked against measurements. On others r²SCAN+rVV10 mostly bound small adsorbates too strongly, with mean errors of 23% for atoms, radicals and CO on bare metals, 31% for other molecules there and 41% on bare conducting compounds. Against the RPA on its own structures, on Cu, Ru, Mo and TiN, r²SCAN+rVV10 bound molecules more strongly by 0.42 eV on average (44%, in 38 cases), and atoms and radicals by 0.45 eV (12%, in 17). rev-vdW-DF2 did so by 21% and 13%. In 70 random cases, two searches that were at least as thorough as this one differed by over 0.05 eV in five (by up to 1.2 eV, or about 50%), and in a sixth only one of them found a minimum with the molecule whole. So a lower structure is missed in a few per cent or more. In 25 cases, 1.3 to 2 times the area moved the energy by 0.02 eV on average (1%), and 0.19 at most. On ten metallic faces two more held layers moved CO's and O's energies by 0.06 eV on average (2%), and by 0.13 at most."}, "notes": ["The full, ordered layer is an idealised ending."], "adsorption_energy_eV": {"RPA": -0.65, "r²SCAN+rVV10": -0.79, "rev-vdW-DF2": -0.74, "vdW-DF2": -0.67}, "agreement": "All the methods agree on the sign.", "structure": {"about": "In Å, from the slab's nearest atom, with z along the outward normal.", "cell_ang": [[10.347, 0.0, 0.0], [-5.174, 8.961, 0.0], [0.0, 0.0, 31.0]], "adsorbate": ["C -0.79 -1.70 2.16", "C -1.69 -0.52 1.91", "O -0.93 0.50 1.24", "H 0.09 -1.40 2.74", "H -0.45 -2.14 1.22", "H -1.32 -2.47 2.73", "H -2.53 -0.82 1.27", "H -2.08 -0.11 2.85", "H -1.54 1.00 0.66"], "nearest_atoms_of_the_slab": ["H 0.00 0.00 0.00", "O -2.32 1.36 -1.02", "O -2.32 -1.62 -1.05", "O 0.26 -3.12 -1.05", "O 0.26 -0.12 -0.96", "H -4.96 -0.13 0.03", "Ti -1.52 -0.14 -2.11", "O 0.26 2.85 -1.05", "Ti -1.42 2.79 -2.08", "O -4.91 -0.13 -0.94", "H -2.33 -4.62 0.02", "H -2.32 4.36 0.02", "Ti -1.42 -3.04 -2.07", "Ti 1.16 -1.67 -2.05", "Ti -4.00 1.43 -2.06", "Ti -4.01 -1.69 -2.07", "O -2.33 -4.61 -0.94", "O -2.32 4.35 -0.94", "Ti 1.17 1.42 -2.05"]}, "run_times": ["the RPA on PBEsol's orbitals, in the DFT code (121 atoms): 212 s on one H100.", "the RPA on PBEsol's orbitals, in the DFT code (112 atoms): 184 s on one H200.", "the RPA on PBEsol's orbitals, for the free adsorbate, in the DFT code (9 atoms): 27 s on one H100."]}